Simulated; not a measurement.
{"formula": "PbO", "space_group": "P6_3mc", "property": "orbital make-up of the electronic states", "method": {"name": "r²SCAN+rVV10, with Löwdin's projections of the states", "program": "our DFT code", "known_error": "In our tests on 61 crystals, our DFT code and VASP agreed within 0.05 eV on a centre and 1 point on a share nine times in ten, but another choice of orbitals often changes a share by 10 to 60% of itself, and typically moves a centre by 0.1 eV, or by 0.3 for an early metal's d and 0.7 for a metal's p."}, "notes": ["Our DFT code projects the states on free atoms' orbitals, made orthogonal by Löwdin's method, and our own script averages over energy, so counts and shares are approximate.", "A shell's centre is the mean energy of the middle 80% of its filled states, over all its element's atoms, and its marks are the means around their 10% and 90% points. Its count includes its share of the bonds, so a formally empty shell has one too.", "What a shell has below the lowest energy that is counted, as in the 2s bands of N, O and F, is left out, so its count can be short.", "Energies are from the valence-band top, and states are counted down to −12 eV, or −17 for Pb 6s. A shell may have gaps between its marks, so its centre is a mean and needn't be a level. Weight in a distant band can pull a mark far out, and the centre too.", "The shares of the highest filled and the lowest empty state are means over any states that are degenerate with them. Those within 0.3 eV can differ, since a flatter band nearby can outweigh that state.", "The rest of the states lies in shells that aren't named, such as most elements' outer s, or in no orbital, as between the atoms.", "These states are calculated without spin–orbit coupling, which would split Pb 6p.", "The remaining notes are on the crystal's structure and ground state.", "The gap in r²SCAN+rVV10 is typically 20 to 30% too narrow, by our tests."], "caution": "The crystal's structure or ground state is in some doubt; see the notes after the results.", "structure": {"cell": {"a": 3.982, "c": 12.191}, "sites": [["Pb", "2a", 0, 0, 0], ["Pb", "2b", "1/3", "2/3", 0.2338], ["O", "2a", 0, 0, 0.1843], ["O", "2b", "1/3", "2/3", 0.05]], "relaxed_in": "r²SCAN+rVV10", "starting_structure": "a calculated one from the Alexandria database"}, "values": {"filled_shells": {"Pb 6s": {"electrons_per_atom": 1.7, "centre_eV": -6.27, "lower_mark_eV": -7.9, "upper_mark_eV": -0.7}, "Pb 6p": {"electrons_per_atom": 1.2, "centre_eV": -2.8, "lower_mark_eV": -5.0, "upper_mark_eV": -0.8}, "O 2p": {"electrons_per_atom": 4.9, "centre_eV": -2.58, "lower_mark_eV": -5.9, "upper_mark_eV": -0.6}}, "shares_within_0.3_eV_of_the_valence_band_top_percent": {"O 2p": 66, "Pb 6s": 22, "Pb 6p": 10, "the rest": 2}, "shares_within_0.3_eV_of_the_conduction_band_bottom_percent": {"Pb 6p": 72, "O 2p": 8, "Pb 6s": 5, "the rest": 16}, "shares_of_the_highest_filled_state_percent": {"O 2p": 69, "Pb 6s": 22, "Pb 6p": 7, "the rest": 2}, "shares_of_the_lowest_empty_state_percent": {"Pb 6p": 72, "O 2p": 6, "Pb 6s": 5, "the rest": 17}}, "ground_state": {"method": "r²SCAN+rVV10", "program": "our DFT code", "energy_above_hull_meV_per_atom": 87, "magnetic_order": "none"}, "notes_on_the_results": {"notes": ["The remaining notes are on the crystal's structure and ground state.", "The crystal lies 87 meV per atom above another structure of this formula, a measured one (COD 9012701) in space group P4/nmm."]}, "run_times": {"this_property": ["Our DFT code, r²SCAN+rVV10 single point with density of states (8 atoms, 147 k-points, 1,280-point k-mesh for the density of states): 13 s on 16 vCPUs (AMD EPYC)."]}}